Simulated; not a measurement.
{"formula": "Tb3Mn3Ga2Si", "space_group": "P-62m", "property": "Bader charges", "method": {"name": "r²SCAN, with Bader's analysis of the density", "program": "our DFT code", "known_error": "In our tests on ten compounds of lanthanides with 4f in the core, our DFT code's charge on the lanthanide was 0.03 to 0.08 e higher than VASP's, and no other element's differed by more."}, "notes": ["Sites are numbered by element in the order of the structure's list, and are given only where an element's atoms differ by 0.05 e or more.", "A range is over the atoms of one site, which the magnetic order or its distortion makes unlike.", "A Bader charge is not an oxidation state: in a salt it's usually smaller, and in an alloy it also counts how the atoms share the space.", "Our own script averages the atoms' charges, and gives any maximum of the density on a bond between two like atoms of a non-metal or metalloid to those atoms.", "Electrons between the atoms, as in an electride, count as an atom's unless the density has a maximum there.", "The remaining notes are on the crystal's structure and ground state.", "Tb is calculated as trivalent, with its 4f electrons held in the core, so their moment and levels are left out. Its PAW file is pslibrary's, regenerated with an added f projector that was set by agreement with VASP.", "r²SCAN can give a metal moments that are too large, or that the real one lacks, and can choose the wrong order.", "r²SCAN's large moments on Mn made several metals' volumes over 5% too large in our tests."], "caution": "The crystal's structure or ground state is in some doubt; see the notes after the results.", "structure": {"cell": {"a": 7.107, "c": 4.157}, "sites": [["Tb", "3f", 0.4163, 0, 0], ["Mn", "3g", 0.7701, 0, 0.5], ["Ga", "2d", "1/3", "2/3", 0.5], ["Si", "1a", 0, 0, 0]], "relaxed_in": "r²SCAN", "starting_structure": "a calculated one from the Materials Project"}, "values": {"mean_charges_e": {"Tb": 1.42, "Mn": 0.11, "Ga": -1.54, "Si": -1.52}, "charges_of_unlike_sites_e": {"Mn": {"from": 0.08, "to": 0.14}}, "mean_basin_volumes_Å3": {"Tb": 18.1, "Mn": 17.4, "Ga": 25.7, "Si": 23.9}}, "ground_state": {"method": "r²SCAN", "program": "our DFT code", "energy_above_hull_meV_per_atom": 30, "magnetic_order_without_4f_moments": "antiferromagnetic"}, "notes_on_the_results": {"notes": ["The remaining notes are on the crystal's structure and ground state.", "The crystal lies 30 meV per atom above another structure of this formula, one from the Materials Project in space group P-6.", "A non-collinear magnetic order, of which none was calculated, is likely to be lower.", "In its magnetic order, a distortion strains the crystal by up to 0.7% and shifts atoms by up to 0.03 Å, which is averaged out in the structure that is given."]}, "run_times": {"this_property": ["Our DFT code, r²SCAN single point with Bader charges (18 atoms, 288 k-points, spin-polarised): 2.5 min on 16 vCPUs (AMD EPYC)."]}}